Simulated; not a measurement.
{"formula": "Na2ThUN4", "space_group": "P2/m", "property": "band gap", "method": {"name": "HSE06, without phonons or spin–orbit coupling, but for the values that name the coupling", "program": "dft", "known_error": "In our three tests on gaps that end in an empty f level, HSE06 without spin–orbit coupling lay 0 to 1.1 eV above the measured optical gap."}, "notes": ["The change that spin–orbit coupling makes to the gap is from HSE06 made self-consistent with it.", "Coordinates of k are in the reciprocal axes of the conventional cell.", "The remaining notes are on the crystal's structure and ground state.", "In our tests against measurement, r²SCAN bound U₂N₃ too strongly, by 0.12 to 0.15 eV per atom, though it had UN's formation energy right."], "values": {"band_gap_eV": 2.33, "gap_type": "indirect", "valence_top_at": "zone-boundary point k = (0.5, 0, 0)", "conduction_bottom_at": "zone-boundary point k = (0.5, 0.5, 0)", "least_direct_gap_eV": 2.43, "least_direct_gap_at": "zone-boundary point k = (0.5, 0.5, 0)", "band_gap_with_spin_orbit_eV": 1.96, "least_direct_gap_with_spin_orbit_eV": 2.26}, "structure": {"cell": {"a": 5.995, "b": 3.605, "c": 6.207, "beta": 110.2}, "sites": [["Na", "1a", 0, 0, 0], ["Na", "1f", 0, 0.5, 0.5], ["Th", "1e", 0.5, 0.5, 0], ["U", "1g", 0.5, 0, 0.5], ["N", "2m", 0.3174, 0, 0.7366], ["N", "2n", 0.3122, 0.5, 0.2887]], "relaxed_in": "r²SCAN", "starting_structure": "a calculated one from the Alexandria database"}, "ground_state": {"method": "r²SCAN", "program": "dft", "energy_above_hull_meV_per_atom": 0, "band_gap_eV": 1.36, "band_gap_with_spin_orbit_eV": 1.01, "magnetic_order": "none"}, "run_times": {"this_property": ["HSE06 single point with band energies, 2 runs (8 atoms): 26 s (45 k-points, bands at 3 k-points) and 52 s (128 k-points, bands at 2 k-points) on 16 vCPUs.", "HSE06+SOC single point with band energies (8 atoms, 45 k-points, bands at 3 k-points): 87 s on 16 vCPUs (AMD EPYC).", "Together these used 44 vCPU-minutes."]}}